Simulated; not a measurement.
{"fragment": "SiH2", "formula": "SiH2", "face": "Ir(100)", "about": "Part of a network of reactions for the thermal atomic layer deposition of Ir on itself. The slab was cut from the crystal at rev-vdW-DF2's lattice (a = 3.859 Å), and is 7.7 Å thick, with its lowest 60% of atoms held. In rev-vdW-DF2 its surface energy is 22% above that of the lowest face that was tried, (111). In rev-vdW-DF2's tests of this slab with Cl, CO and an adatom, a finer k-mesh than the energies' moved an energy of adsorption by up to 0.009 eV (0.5%), a wider cell (where the site was the same) by 0.02 eV (0.9%), and more held layers by 0.06 eV (3.3%), where the percentages are of those energies' mean size. This face is as it was cut. A real clean Ir(100) takes on a denser, nearly hexagonal top layer, which many adsorbates undo, and which wasn't calculated.", "method": "Plane-wave PAW DFT. rev-vdW-DF2 made the structures and vibrations, from starts that learned potentials proposed, and r²SCAN+rVV10, optB88-vdW and RPBE are single points on those structures. optB88-vdW is close kin to rev-vdW-DF2, so their agreement shows little, and RPBE has no dispersion, so it binds large fragments too weakly. A star marks what is adsorbed. Each fragment is alone in its cell on a clean face, where a film that grows is crowded and rough. Energies are electronic, with no zero-point energy unless they say so. The slab is Ir80, with its lowest 48 atoms held, in a cell of 1.19 nm² by 25 Å, with a dipole correction. Its k-mesh is 2×2 shifted for structures and 3×3 shifted for energies, which are extrapolated from a Gaussian smearing of 0.2 eV. Each energy had a search for lower electronic states. rev-vdW-DF2's also tested for a magnet, and the other methods have spin only where it found one. Free molecules and solids were relaxed in rev-vdW-DF2 too, in cells and meshes of their own, and each method has one cutoff for them and the slab. Atoms count as bonded within 1.22 times the sum of their covalent radii plus 0.1 Å, and hollows of different stacking aren't told apart. Wavenumbers are with the slab held still, so by the reduced mass the stretch of a bond to one of its atoms is too low, by up to about half where that atom is much the lighter.", "search": "The learned potential PET-MAD relaxed 32 starts, which were made by docking it at random sites. It then tried 16 changes to the lowest. Another learned potential relaxed 96 more starts. DFT relaxed 2 of the proposed structures.", "known_errors": ["Against 9 binding energies of H, O and small molecules on Ru, Rh and Ir, derived from measurements, the mean absolute error was 0.33 eV (29% of the mean size) in rev-vdW-DF2, 0.49 (43%) in r²SCAN+rVV10, 0.33 (29%) in optB88-vdW and 0.29 (25%) in RPBE. In rev-vdW-DF2, all of them were too strong. RPBE's error is mostly that of NH₃ and two alkanes, which it binds too weakly or not at all. In rev-vdW-DF2, 7 differences between them of over 0.2 eV (0.61 on average) were 25% off, and 100% had the right sign. So rev-vdW-DF2 missed our pass mark (0.2 eV and 25%, with differences under 50% off and 85% right in sign). Trends between faces are barely tested. No measured case had a halogen, a precursor or a large ligand, or was on Mo or a compound.", "A random 75 early fragments were searched again, about three times as hard and from another seed. In rev-vdW-DF2 that found a state over 0.1 eV lower (3% of a mean formation energy) in 6 of them, by at most 0.8 eV. The larger ones among them had had about 50 to 65 starts on PET-MAD, where later ones have 112."], "first_starts_that_became_something_else_on_PET-MAD": {"2 H* + Si*": 19, "SiH* + H*": 6}, "formation_energy_eV": {"reaction": "SiH4(g) → SiH2* + H2(g)", "rev-vdW-DF2": -1.9, "r²SCAN+rVV10": -2.13, "optB88-vdW": -1.83, "RPBE": -1.44, "range": "0.69 eV, 38% of their mean size (0.30 eV without RPBE)", "signs": "agree"}, "in_rev-vdW-DF2": {"bonded": "Si to 2 Ir", "bonds_to_the_slab_Å": {"Si1–Ir(s)": [2.39, 2.39]}, "own_bonds_Å": {"Si1–H2": 1.5, "Si1–H3": 1.5}, "bader_charge_e": 0.74, "bader_charges_e": {"Si1": 2.01, "H2": -0.63, "H3": -0.64}, "work_function_eV": {"clean": 5.81, "with_it": 5.66}, "d_band_centre_of_the_bonded_atoms_when_clean_eV": -2.02, "largest_move_of_a_slab_atom_Å": 0.04, "wavenumbers_cm-1": "42 199 359 398 470 575 927 2108 2120", "structure_Å": "Si1 0.00 0.00 2.00; H2 0.00 1.21 2.89; H3 0.00 -1.21 2.88; Ir(s) -1.37 0.01 0.04; Ir(s) 1.36 0.01 0.04"}, "run_times": ["a search for a fragment's poses with the learned potential PET-MAD (83 atoms): 189 s on 16 vCPUs (AMD EPYC).", "relaxations with a learned potential, and not DFT (83 atoms): 15 s on one shared H100.", "rev-vdW-DF2 relaxation of a slab, 3 runs (80 to 83 atoms): 58 to 306 s each on 16 vCPUs (Intel Xeon).", "rev-vdW-DF2 single point on a slab, with a search for lower electronic states, 3 runs (80 to 83 atoms): 29 to 870 s each on 16 vCPUs (AMD EPYC, Intel Xeon).", "r²SCAN+rVV10 single point on a slab, with a search for lower electronic states, 2 runs (80 to 83 atoms): 193 to 685 s each on 16 vCPUs (AMD EPYC, Intel Xeon).", "optB88-vdW single point on a slab, with a search for lower electronic states, 2 runs (80 to 83 atoms): 49 to 91 s each on 16 vCPUs (AMD EPYC, Intel Xeon).", "RPBE single point on a slab, with a search for lower electronic states, 2 runs (80 to 83 atoms): 49 to 56 s each on 16 vCPUs (AMD EPYC).", "rev-vdW-DF2 force constants of an adsorbate by finite differences in the DFT code (83 atoms): 474 s on 16 vCPUs (Intel Xeon)."]}